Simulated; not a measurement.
{"formula": "Rh2FeGa", "space_group": "Fm-3m", "property": "magnetic moments under pressure", "method": {"name": "r²SCAN, from cells of slightly less and more volume with the shape and atoms relaxed, at 0 K", "program": "dft", "known_error": "In our tests of r²SCAN on three strongly magnetic metals, the net moment's fall with pressure was within 12% of the measured one in two of them, but three times too small in YFe₂, and in 29 crystals whose d ln m/d ln V was 1 or more, another meta-GGA found no magnetic order in half, and typically differed by a factor of two in the rest."}, "notes": ["The remaining notes are on the crystal's structure and ground state.", "r²SCAN can give a metal moments that are too large, or that the real one lacks, and can choose the wrong order."], "caution": "Some of these results are doubtful; see the notes after them.", "values": {"log_moment_slope_with_log_volume": 0.44, "hydrostatic_bulk_modulus_GPa": 216}, "structure": {"cell": {"a": 5.987}, "sites": [["Rh", "8c", 0.25, 0.25, 0.25], ["Fe", "4a", 0, 0, 0], ["Ga", "4b", 0.5, 0.5, 0.5]], "relaxed_in": "r²SCAN", "starting_structure": "a calculated one from the Open Quantum Materials Database"}, "ground_state": {"method": "r²SCAN", "program": "dft", "energy_above_hull_meV_per_atom": 0, "magnetic_order": "ferromagnetic"}, "notes_on_the_results": {"notes": ["With 2% less and more volume (steps of 0.02 in ln V), and the shape and atoms relaxed, in the same magnetic order, the pressure changes by +4.54 and −4.12 GPa, which is a bulk modulus of 216 GPa.", "The integral of the spin density's size, which is 1.20 μB per atom, changes by −0.81% when squeezed and by +0.95% when stretched, so d ln m/d ln V is 0.44. The net moment changes by −0.026 and +0.032 μB per formula unit.", "Its elastic constants didn't settle whether the structure is mechanically stable, and these results are for it with its symmetry kept."]}, "run_times": {"this_property": ["r²SCAN relaxation in a fixed cell, 3 runs (4 atoms, 16×16×16 k-mesh, spin-polarised, 1 step): 5 to 9 s each on 16 vCPUs (AMD EPYC), summing to 21 s."]}}